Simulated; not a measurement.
{"series": "A vacancy on O's site in ordered InGaZnO4, at 3a (0, 0, 0.9232), at each charge, as a scatterer of heat", "what_changes": "the charge", "about": "These values are gathered from the members' own records, and the series may have further members that aren't given here. A pair of members is compared in the methods that have both. The methods disagree on it if two put it in opposite orders, each by more than any stated margin, and it's otherwise too close to tell if one is within that margin. Signs are counted likewise. A percentage is null where the mean size is within the margin. Agreement between methods doesn't show that they're right.", "quantities": [{"quantity": "the thermal resistivity that 1e20 defects per cm³ add at 300 K, in m K/kW", "methods_and_checks": ["Each value is from VASP's force constants in that method, our T-matrix for one defect, and phono3py's Boltzmann equation, with our own sum over the three lowest branches. HSE06 and PBEsol take part of their force constants from r²SCAN, so the three aren't independent. Scattering by free carriers is left out, and for dopants that give them the measured added resistivity is typically four times r²SCAN's. For other impurities r²SCAN's is typically off by a factor of 1.6, either way. Both missed our pass mark of 1.5. Defects nearly always lower the conductivity, so the tally of signs says little here."], "members": [{"member": "a charge of +2", "r²SCAN": 8.87, "HSE06": 8.2, "PBEsol": 9.05}, {"member": "a charge of 0", "r²SCAN": 16.2, "HSE06": 15.3, "PBEsol": 20.0}], "agreement": {"all methods": {"on_each_member's_sign": {"agree": 2, "disagree": 0}, "on_each_pair's_order": {"agree": 1, "disagree": 0}}, "HSE06 against r²SCAN": {"on_each_member's_sign": {"agree": 2, "disagree": 0}, "on_each_pair's_order": {"agree": 1, "disagree": 0}, "mean_difference": -0.785, "mean_absolute_difference_as_percent_of_the_mean_size": 6.3, "mean_absolute_difference_in_changes_between_members_as_percent_of_their_mean_size": 3.1}, "PBEsol against r²SCAN": {"on_each_member's_sign": {"agree": 2, "disagree": 0}, "on_each_pair's_order": {"agree": 1, "disagree": 0}, "mean_difference": 1.99, "mean_absolute_difference_as_percent_of_the_mean_size": 15.9, "mean_absolute_difference_in_changes_between_members_as_percent_of_their_mean_size": 49.4}}}, {"quantity": "the fall in the conductivity, as a mean over directions, at 300 K with 1e20 defects per cm³, in per cent", "methods_and_checks": ["Each value is from VASP's force constants in that method, our T-matrix for one defect, and phono3py's Boltzmann equation, with our own sum over the three lowest branches. HSE06 and PBEsol take part of their force constants from r²SCAN, so the three aren't independent. Scattering by free carriers is left out, and for dopants that give them the measured added resistivity is typically four times r²SCAN's. For other impurities r²SCAN's is typically off by a factor of 1.6, either way. Both missed our pass mark of 1.5. Defects nearly always lower the conductivity, so the tally of signs says little here."], "members": [{"member": "a charge of +2", "r²SCAN": 17.9, "HSE06": 17.3, "PBEsol": 17.4}, {"member": "a charge of 0", "r²SCAN": 28.5, "HSE06": 28.1, "PBEsol": 31.8}], "agreement": {"margin": 1.0, "all methods": {"on_each_member's_sign": {"agree": 2, "disagree": 0}, "on_each_pair's_order": {"agree": 1, "disagree": 0}}, "HSE06 against r²SCAN": {"on_each_member's_sign": {"agree": 2, "disagree": 0}, "on_each_pair's_order": {"agree": 1, "disagree": 0}, "mean_difference": -0.5, "mean_absolute_difference_as_percent_of_the_mean_size": 2.2, "mean_absolute_difference_in_changes_between_members_as_percent_of_their_mean_size": 1.9}, "PBEsol against r²SCAN": {"on_each_member's_sign": {"agree": 2, "disagree": 0}, "on_each_pair's_order": {"agree": 1, "disagree": 0}, "mean_difference": 1.4, "mean_absolute_difference_as_percent_of_the_mean_size": 8.2, "mean_absolute_difference_in_changes_between_members_as_percent_of_their_mean_size": 35.8}}}]}